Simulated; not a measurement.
{"formula": "C9H16O5S", "space_group": "P2_1", "property": "band gap", "method": {"name": "HSE06, without phonons or spin–orbit coupling, but for the values that name the coupling", "program": "dft", "known_error": "In our tests on crystals of molecules or rare-gas atoms, HSE06's gap was 2 to 4.6 eV narrower than our G₀W₀'s and 3.8 narrower than one measured band gap, though 0.3 above one edge of absorption."}, "notes": ["Coordinates of k are in the reciprocal axes of the conventional cell."], "structure": {"cell": {"a": 8.876, "b": 5.759, "c": 10.423, "beta": 106.34}, "sites": [["C", "2a", 0.0793, 0.016, 0.2712], ["C", "2a", 0.1459, 0.1189, 0.4097], ["C", "2a", 0.2036, 0.8312, 0.2725], ["C", "2a", 0.2046, 0.7437, 0.1354], ["C", "2a", 0.2456, 0, 0.7387], ["C", "2a", 0.2579, 0.9078, 0.6062], ["C", "2a", 0.2879, 0.6486, 0.6087], ["C", "2a", 0.3242, 0.1024, 0.4354], ["C", "2a", 0.344, 0.5866, 0.1432], ["H", "2a", 0.0372, 0.4409, 0.7426], ["H", "2a", 0.019, 0.1369, 0.0854], ["H", "2a", 0.0606, 0.4819, 0.1303], ["H", "2a", 0.1017, 0.2929, 0.4205], ["H", "2a", 0.1429, 0.9238, 0.7605], ["H", "2a", 0.1805, 0.6809, 0.3296], ["H", "2a", 0.184, 0.5548, 0.6161], ["H", "2a", 0.2071, 0.8893, 0.0685], ["H", "2a", 0.2277, 0.3049, 0.9782], ["H", "2a", 0.2332, 0.1885, 0.733], ["H", "2a", 0.3163, 0.5952, 0.518], ["H", "2a", 0.3485, 0.9527, 0.8199], ["H", "2a", 0.3513, 0.4477, 0.216], ["H", "2a", 0.3883, 0.26, 0.4261], ["H", "2a", 0.387, 0.6033, 0.6939], ["H", "2a", 0.4511, 0.6893, 0.176], ["O", "2a", 0.0574, 0.6286, 0.0816], ["O", "2a", 0.076, 0.1921, 0.1757], ["O", "2a", 0.1153, 0.9622, 0.5045], ["O", "2a", 0.3493, 0.9381, 0.3407], ["O", "2a", 0.3798, 0.0295, 0.5685], ["S", "2a", 0.3437, 0.4586, 0.9837]], "relaxed_in": "r²SCAN+rVV10", "starting_structure": "a measured one from the Crystallography Open Database"}, "values": {"band_gap_eV": 6.24, "gap_type": "indirect, but nearly direct", "valence_top_at": "Γ", "conduction_bottom_at": "zone-boundary point k = (0, 0, 0.5)", "least_direct_gap_eV": 6.26, "least_direct_gap_at": "zone-boundary point k = (0, 0, 0.5)", "band_gap_with_spin_orbit_eV": 6.24}, "ground_state": {"method": "r²SCAN+rVV10", "program": "dft", "energy_above_hull_meV_per_atom": 184, "band_gap_eV": 5.25, "magnetic_order": "none"}, "notes_on_the_results": {"notes": ["Spin–orbit coupling doesn't change the gap in r²SCAN on this structure, and so is taken not to change HSE06's.", "The remaining notes are on the crystal's structure and ground state.", "Its volume ends 5% smaller than in the measured structure from which it began. The calculation leaves out thermal and zero-point expansion."]}, "run_times": {"this_property": ["HSE06 single point with band energies (62 atoms, 12 k-points, bands at 7 k-points): 38 s on 16 vCPUs (AMD EPYC).", "r²SCAN single point, 2 runs (62 atoms): 11 s (24 k-points) and 23 s (80 k-points) on 16 vCPUs (AMD EPYC).", "r²SCAN single point with band energies, 2 runs (62 atoms, 24 k-points): 31 s (bands at 60 k-points) and 33 s (bands at 26 k-points) on 16 vCPUs (AMD EPYC).", "r²SCAN+SOC single point with band energies (62 atoms, 24 k-points, with a search for the band edges over many further k-points): 1.7 min on 16 vCPUs (AMD EPYC).", "Together these used 64 vCPU-minutes.", "Of these, the runs added for a study of the band edges with spin–orbit coupling (methods run: r²SCAN, r²SCAN+SOC) used 54 vCPU-minutes.", "A calculation may also rest on runs that weren't added for it."]}}